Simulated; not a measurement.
{"what": "The passage of one Bi atom through monolayer 1T-HfSe₂ with one Se vacancy in the upper face.", "series": ["Metals through monolayer 1T-HfSe₂ with one Se vacancy in the upper face (the metal changes)", "Bi through openings in monolayer 1T-HfSe₂ (the opening changes)", "Bi through sheets with one chalcogen vacancy in the upper face (the sheet changes)"], "method": "Plane-wave PAW DFT in our DFT code, with a smooth cutoff about 450 eV, Gaussian smearing of 0.01 eV, a dipole correction and a search for lower electronic states at each minimum and top. Structures, and every value that names no other method, are from r²SCAN+rVV10 on Γ alone, at its own lattice constant. The values of HSE06+rVV10, rev-vdW-DF2, RPBE are single points at those structures, and not their own minima or saddles. HSE06's rVV10 has our DFT code's own fitted damping. RPBE has no dispersion. Each value under energies includes the change that r²SCAN+rVV10 gave on a Γ-centred 3×3 k-mesh. The periodic cell is neutral, with one guest, and the sheet free-standing, with no substrate, metal film or field. Energies are static, with no zero-point or thermal terms, and with collinear spin and no spin–orbit coupling.", "search": "The learned potential PET-MAD-S 1.6 proposed the structures: it dropped the atom on up to ten spots of each face (or of one, where they're alike) and put it at 16 random places in the sheet, all within 2.8 Å of the defect's middle, and relaxed 14 ways through, of which 1 had its minima relaxed in DFT. The minima and tops given here were then relaxed in r²SCAN+rVV10, with every atom free and the cell fixed, the tops by a climbing elastic band. The atom was also dropped into the widest channel in r²SCAN+rVV10 itself. The path is the lowest over all those hops, which may be joined through copies by symmetry. Hops that looked far lower than the highest weren't climbed. No path was tried on which the atom stays behind in place of one of the sheet's, so a lower route may exist. The landings and the path were chosen on the coarser k-mesh. In choosing the deepest minimum, one more within 0.15 eV of the lowest was also compared on the finer one.", "lab_check": "The barriers are unchecked, as we found no measured one for a metal's passage through a known opening. Against related measurements, mostly on supported sheets or bulk crystals, r²SCAN+rVV10 missed two of our marks. Taking a top under the free atom's energy plus 0.3 eV as passable, it gave 4 of 5 reported outcomes (3 of them inferred with DFT's help), but not the only one that was blocked, Au at bilayer silica. For K on graphene it gave a binding 46% (0.46 eV) stronger, and a height just over 7% lower, than those on graphite, against marks of 25% and 7%. It met our marks on 6 bond lengths in graphene's holes (1.2% off on average; 4 are EXAFS fits of N-doped carbon powders) and on adatoms' sites and magnetism (5 of 6 right, but not Co's site).", "known_errors": "The search can miss a lower path or minimum. A second one, with other random starts and twice the effort, moved 5 of 58 random cases' barriers by over 0.1 eV: one down by 0.4 eV (53%), and four up by 8 to 14%. Another learned potential led DFT to a barrier over 0.1 eV lower in 2 of 27 (by 4 to 5%), and to such a deeper minimum in 1 of 28 (by 7% of its binding). Cells about twice as large moved 10 barriers by 0.05 eV on average (1.5% of their mean, but 45% of the smallest), and their binding energies by up to 7%, though the cases that depend most on the k-mesh weren't among them. In 4 cases VASP, on the same structures, differed by up to 0.02 eV in the barrier (at most 8%) and up to 0.13 eV in the binding energy (29% of that one).", "definitions": "A minimum counts if the guest has pulled none of the sheet's atoms from its place and lies within 3.6 Å of the defect's axis, or else only where no other was found. A landing is the lowest such one that an atom dropped from that side relaxed into, which can lie within the sheet, or at which the proposed paths stopped at over 2.1 Å from the middle on that side, if the way from there has the same top. A barrier is the path's top over that landing, so it leaves out the energy to get away again afterwards. The binding energy is the free atom's and the empty sheet's, less that of the deepest minimum that counts, which needn't lie on the path. A height is over the sheet's middle plane, as that lies about the atom. The solid metal is rhombohedral Bi.", "doubts": ["Some of these results are doubtful; see the notes after them."], "empty_sheet": {"cell": "Hf16Se31", "unstrained_lattice_constant_A": 3.755, "faces_are_alike": false, "widest_straight_channel_radius_to_the_nuclei_A": 2.09, "cell_moment_muB": {"r²SCAN+rVV10": 0.0, "HSE06+rVV10": 0.0, "rev-vdW-DF2": 0.0, "RPBE": 0.0}, "highest_filled_and_lowest_empty_level_from_the_upper_vacuum_eV": {"r²SCAN+rVV10": [-4.99, -4.84], "HSE06+rVV10": [-5.04, -4.71]}, "about": "This is the lowest form that was found from starts near the plain cut. One whose atoms have hopped to other sites could be lower.", "largest_move_as_the_opening_relaxed_A": 0.43}, "free_atom_moment_muB": {"r²SCAN+rVV10": 3.0, "HSE06+rVV10": 3.0, "rev-vdW-DF2": 3.0, "RPBE": 3.0}, "energies": {"barrier_from_above_eV": {"r²SCAN+rVV10": 4.38, "HSE06+rVV10": 4.26, "rev-vdW-DF2": 3.83, "RPBE": 3.88}, "barrier_from_below_eV": {"r²SCAN+rVV10": 1.76, "HSE06+rVV10": 1.54, "rev-vdW-DF2": 1.6, "RPBE": 1.86}, "binding_energy_eV": {"r²SCAN+rVV10": 2.96, "HSE06+rVV10": 3.27, "rev-vdW-DF2": 2.96, "RPBE": 2.06}, "top_over_the_free_atom_eV": {"r²SCAN+rVV10": 1.42, "HSE06+rVV10": 0.99, "rev-vdW-DF2": 0.87, "RPBE": 1.82}, "deepest_minimum_over_the_solid_metal_eV": {"r²SCAN+rVV10": -0.41}, "top_over_the_solid_metal_eV": {"r²SCAN+rVV10": 3.97}, "deepest_minimum_over_an_adatom_on_the_perfect_sheet_eV": {"r²SCAN+rVV10": -2.69, "HSE06+rVV10": -2.95, "rev-vdW-DF2": -2.41, "RPBE": -2.05}, "top_over_an_adatom_on_the_perfect_sheet_eV": {"r²SCAN+rVV10": 1.68, "HSE06+rVV10": 1.31, "rev-vdW-DF2": 1.41, "RPBE": 1.83}}, "agreement": {"barrier_from_above": "The 4 functionals span 0.55 eV (13% of r²SCAN+rVV10's value), and agree on the sign.", "binding_energy": "The 4 functionals span 1.21 eV (41% of r²SCAN+rVV10's value), and agree on the sign.", "top_over_the_free_atom": "The 4 functionals span 0.95 eV (67% of r²SCAN+rVV10's value), and agree on the sign."}, "rates": {"about": "log₁₀ of the passages a second of an atom at the upper landing, by Arrhenius's law with an assumed, and not calculated, attempt frequency of 10¹³ per second. It leaves out getting away on the far side, and the atom's leaving by easier ways.", "at_100_C": {"r²SCAN+rVV10": -46.2, "HSE06+rVV10": -44.5, "rev-vdW-DF2": -38.7, "RPBE": -39.4, "spread_in_decades": 7.4}, "at_400_C": {"r²SCAN+rVV10": -19.8, "HSE06+rVV10": -18.9, "rev-vdW-DF2": -15.7, "RPBE": -16.0, "spread_in_decades": 4.1}}, "landing_from_above": {"height_A": 2.13, "nearest_neighbours_A": {"Hf": [2.97, 3.02, 3.29]}, "guest_hirshfeld_moment_muB": 0.43, "guest_bader_charge_e": -0.51, "largest_move_of_a_sheet_atom_A": 0.41, "cell_moment_muB": {"r²SCAN+rVV10": 1.0, "HSE06+rVV10": 1.0, "rev-vdW-DF2": 1.0, "RPBE": 1.0}, "highest_filled_and_lowest_empty_level_from_the_upper_vacuum_eV": {"r²SCAN+rVV10": [-5.3, -4.99], "HSE06+rVV10": [-5.47, -4.88]}}, "landing_from_below": {"height_A": -3.36, "nearest_neighbours_A": {"Se": [2.65], "Hf": [3.12]}, "guest_hirshfeld_moment_muB": 0.84, "guest_bader_charge_e": 0.28, "largest_move_of_a_sheet_atom_A": 0.38, "cell_moment_muB": {"r²SCAN+rVV10": 1.0, "HSE06+rVV10": 1.0, "rev-vdW-DF2": 1.0, "RPBE": 1.0}, "about_the_moments": "On the finer k-mesh r²SCAN+rVV10 gives the cell 1.21 μB, so these moments, and the splitting of any levels, come partly from the coarser one.", "highest_filled_and_lowest_empty_level_from_the_upper_vacuum_eV": {"r²SCAN+rVV10": [-4.96, -4.84], "HSE06+rVV10": [-5.01, -4.71]}}, "top_of_the_path": {"height_A": -0.85, "nearest_neighbours_A": {"Se": [2.76, 2.76], "Hf": [2.81, 3.06, 3.06]}, "guest_hirshfeld_moment_muB": 0.0, "guest_bader_charge_e": -0.29, "sheet_bonds_opened": ["Hf–Se from 2.64 to 4.42 Å", "Hf–Se from 2.64 to 4.42 Å"], "largest_move_of_a_sheet_atom_A": 1.29, "cell_moment_muB": {"r²SCAN+rVV10": 1.0, "HSE06+rVV10": 1.0, "rev-vdW-DF2": 1.0, "RPBE": 1.0}, "about_the_moments": "On the finer k-mesh r²SCAN+rVV10 gives the cell 0.76 μB, so these moments, and the splitting of any levels, come partly from the coarser one.", "highest_filled_and_lowest_empty_level_from_the_upper_vacuum_eV": {"r²SCAN+rVV10": [-4.99, -4.86], "HSE06+rVV10": [-5.05, -4.73]}, "energy_of_bending_the_sheet_alone_eV": 4.52}, "path": {"about": "From above to below, in r²SCAN+rVV10, without the finer mesh. Energies count from the landing from above, and the images' include the smearing's entropy.", "steps": [{"minimum_eV": 0.0, "height_A": 2.13, "nearest_neighbours_A": {"Hf": [2.97, 3.02, 3.29]}}, {"hop": "climbed", "top_eV": 3.54, "images_height_A": [2.13, 1.61, 0.71, 0.02, -0.85, -1.8, -2.52, -2.93, -3.22], "images_eV": [0.0, 1.07, 2.39, 2.58, 3.54, 3.17, 2.51, 2.45, 2.0], "images_cell_moment_muB": [1.0, 1.0, 1.0, 1.0, 1.0, 1.0, 1.0, 1.0, 1.0]}, {"minimum_eV": 2.0, "height_A": -3.22, "nearest_neighbours_A": {"Se": [2.69, 2.69], "Hf": [3.12]}}, {"hop": "climbed", "top_eV": 2.03, "images_height_A": [-3.22, -3.23, -3.28, -3.34, -3.36], "images_eV": [2.0, 2.03, 1.99, 1.94, 1.93], "images_cell_moment_muB": [1.0, 1.0, 1.0, 1.0, 1.0]}, {"minimum_eV": 1.93, "height_A": -3.36, "nearest_neighbours_A": {"Se": [2.65], "Hf": [3.12]}}], "crosses_this_far_from_the_axis_A": 1.0}, "structures": {"about": "Cartesian positions in Å, from r²SCAN+rVV10, of the guest and of 24 of the sheet's atoms about its way.", "cell": [[15.019, 0.0, 0.0], [-7.51, 13.007, 0.0], [0.0, 0.0, 17.0]], "empty": ["Hf -2.17 1.26 -0.26", "Se -1.81 -1.05 -1.49", "Hf -3.79 4.41 0.06", "Se -1.87 3.17 1.50", "Se -3.93 2.27 -1.70", "Hf 0.00 -2.51 -0.26", "Se 1.81 -3.20 1.50", "Se 0.00 -4.53 -1.70", "Hf 2.18 1.26 -0.26", "Se 3.68 0.04 1.50", "Se 1.81 -1.05 -1.49", "Hf 0.00 4.35 0.00", "Se 1.87 3.17 1.50", "Se 0.00 2.10 -1.49", "Se -1.89 5.42 -1.53", "Hf 3.77 -2.18 0.00", "Se 3.93 2.27 -1.70", "Se 1.89 5.42 -1.53", "Hf -5.71 1.07 0.06", "Se -3.68 0.04 1.50", "Se -5.64 -1.08 -1.53", "Hf -3.77 -2.18 0.00", "Se -1.81 -3.20 1.50", "Se -3.75 -4.35 -1.53"], "landing_from_above": ["Bi -0.02 0.17 2.08", "Hf -1.86 1.06 -0.07", "Se -1.88 -1.08 -1.60", "Hf -3.74 4.28 0.06", "Se -1.84 3.24 1.57", "Se -3.80 2.22 -1.54", "Hf -0.01 -2.26 -0.13", "Se 1.84 -3.18 1.52", "Se -0.01 -4.38 -1.57", "Hf 1.89 1.06 -0.08", "Se 3.74 -0.04 1.52", "Se 1.89 -1.08 -1.61", "Hf -0.01 4.37 -0.01", "Se 1.86 3.25 1.58", "Se 0.00 2.16 -1.58", "Se -1.89 5.42 -1.55", "Hf 3.77 -2.14 -0.04", "Se 3.79 2.23 -1.54", "Se 1.89 5.42 -1.55", "Hf -5.63 1.08 0.03", "Se -3.76 -0.05 1.53", "Se -5.64 -1.06 -1.58", "Hf -3.79 -2.14 -0.04", "Se -1.84 -3.18 1.52", "Se -3.75 -4.37 -1.55"], "landing_from_below": ["Bi -1.26 1.49 -3.62", "Hf -2.17 1.27 -0.64", "Se -1.81 -1.20 -1.61", "Hf -3.81 4.39 0.03", "Se -1.87 3.06 1.29", "Se -4.14 2.37 -1.79", "Hf -0.02 -2.53 -0.22", "Se 1.80 -3.21 1.54", "Se -0.01 -4.56 -1.64", "Hf 2.28 1.17 -0.16", "Se 3.75 0.00 1.59", "Se 1.81 -1.05 -1.45", "Hf -0.03 4.50 0.01", "Se 1.78 3.13 1.46", "Se 0.21 2.20 -1.54", "Se -1.90 5.44 -1.57", "Hf 3.78 -2.19 0.04", "Se 3.95 2.25 -1.63", "Se 1.90 5.44 -1.51", "Hf -5.67 1.08 0.04", "Se -3.57 0.10 1.32", "Se -5.66 -1.09 -1.56", "Hf -3.76 -2.15 -0.03", "Se -1.83 -3.19 1.53", "Se -3.75 -4.38 -1.53"], "top_of_the_path": ["Bi -0.85 0.49 -0.93", "Hf -2.72 1.57 0.87", "Se -2.08 -1.74 -2.00", "Hf -3.81 4.57 0.16", "Se -1.80 3.64 1.86", "Se -3.89 2.25 -1.26", "Hf 0.05 -2.41 -0.56", "Se 1.78 -3.09 1.33", "Se 0.02 -4.63 -1.76", "Hf 2.11 1.16 -0.56", "Se 3.57 0.00 1.33", "Se 2.07 -1.19 -1.91", "Hf 0.14 4.38 -0.05", "Se 1.87 3.03 1.39", "Se 0.46 2.67 -2.00", "Se -1.92 5.39 -1.47", "Hf 3.80 -2.19 -0.20", "Se 4.02 2.30 -1.76", "Se 2.00 5.51 -1.55", "Hf -5.86 1.02 0.16", "Se -4.05 -0.26 1.86", "Se -5.63 -1.03 -1.47", "Hf -3.72 -2.31 -0.05", "Se -1.69 -3.13 1.39", "Se -3.77 -4.49 -1.55"]}, "notes_on_the_results": {"doubts": ["The finer k-mesh moved r²SCAN+rVV10's binding energy from 2.42 to 2.96 eV, so it probably depends on the cell's size too.", "The finer k-mesh moved r²SCAN+rVV10's barrier from 3.54 to 4.38 eV, so it probably depends on the cell's size too."]}, "run_times": ["relaxation with r²SCAN+rVV10 in our DFT code (3 atoms): 8 s on 8 vCPUs (AMD EPYC).", "starting structures, relaxed by the learned potential PET-MAD-S 1.6 (47 atoms): 27 s on 4 vCPUs (AMD EPYC).", "r²SCAN+rVV10 relaxations in our DFT code, with searches for lower electronic states, 20 runs (47 to 48 atoms): 92 to 936 s each on 16 vCPUs (AMD EPYC, AMD EPYC 9755, Intel Xeon).", "a search for resting places and paths, by the learned potential PET-MAD-S 1.6 (48 atoms): 577 s on 8 vCPUs (AMD EPYC).", "r²SCAN+rVV10 climbing elastic band in our DFT code, with a search for lower electronic states at its top, 2 runs (48 atoms): 973 to 1,564 s each on 16 vCPUs (AMD EPYC, Intel Xeon).", "single points in our DFT code, with searches for lower electronic states, by r²SCAN+rVV10, rev-vdW-DF2, RPBE, 6 runs (1 to 48 atoms): 51 to 1,446 s each on 16 vCPUs (AMD EPYC, AMD EPYC 9755, Intel Xeon).", "HSE06+rVV10 single point in our DFT code, started from r²SCAN+rVV10's, with searches for lower electronic states, 3 runs (48 atoms): 27 to 38 s each on one H100.", "single points in our DFT code, with searches for lower electronic states, by r²SCAN+rVV10 (47 atoms): 519 s on 16 vCPUs (Intel Xeon).", "HSE06+rVV10 single point in our DFT code, started from r²SCAN+rVV10's, with searches for lower electronic states, 2 runs (1 to 47 atoms): 17 to 49 s each on one H200.", "r²SCAN+rVV10 relaxation of the solid metal in our DFT code (2 atoms): 22 s on 8 vCPUs (AMD EPYC)."]}